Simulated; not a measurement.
{"formula": "ScSeS", "space_group": "C2/m", "property": "relaxed structure and formation energy", "method": {"name": "r²SCAN", "program": "dft", "known_error": "On compounds other than oxides and halides in our tests, it missed measured formation enthalpies by 0.06 eV per atom and volumes by 1.6% on average. Its competing phases and elements may have used any of our builds. Put on one zero, their energies agreed within 0.13 meV per atom in nine of ten, but about one magnetic run in fifty ended in another state."}, "notes": ["A learned potential took the relaxation's first steps, and DFT finished it. No distortion of lower symmetry was looked for, except any that an order of spins or orbitals brings, so the crystal may be unstable against one.", "The hull is built from a list of measured and predicted phases of these elements, in the same method. Most of those were relaxed by a learned potential and then loosely by DFT, which in a few left the potential's cell as it was.", "In our tests the cohesive energies of 22 transition metals missed by 0.4 eV per atom on average, and a compound carries its elements' errors in proportion.", "The formation energy is relative to hcp Sc (ferromagnetic in r²SCAN, unlike the real metal; the moments lower that metal by about 40 meV per Sc atom), trigonal Se and orthorhombic S₈.", "Our list of phases has no other structure of this formula, so none was compared."], "caution": "Some of these results are doubtful; see the notes after them.", "values": {"formation_energy_eV_per_atom": -1.705, "energy_above_hull_meV_per_atom": 63, "cohesive_energy_eV_per_atom": 4.87, "band_gap_eV": 0.36, "gap_is_direct": false, "least_direct_gap_eV": 1.12, "density_g_per_cm3": 3.8, "volume_Å3_per_atom": 22.71, "magnetic_order": "none", "dimensions_of_bonding": 3, "is_polar": false, "nearest_neighbours_Å": {"Se–Se": 2.37, "Sc–S": 2.58}, "neighbours": {"Sc": "4 S (1 at 2.58, 1 at 2.59 and 2 at 2.60 Å) and 2 Se at 2.74 Å [ScS₄Se₂ octahedron, angles 87 to 99°]", "Se": "1 Se at 2.37 Å and 2 Sc at 2.74 Å", "S": "4 Sc (1 at 2.58, 1 at 2.59 and 2 at 2.60 Å)"}, "shortest_distances_of_other_pairs_Å": {"Sc–Sc": 3.78}, "lowest_mixture_of_other_formulas": [{"formula": "Sc2S3", "space_group": "Fddd", "share_of_atoms": 0.556, "formation_energy_eV_per_atom": -2.197, "structure_is_from": "the Materials Project"}, {"formula": "Sc2Se3", "space_group": "Fddd", "share_of_atoms": 0.278, "formation_energy_eV_per_atom": -1.97, "structure_is_from": "the Materials Project"}, {"formula": "Se", "share_of_atoms": 0.167}], "energy_above_that_mixture_meV_per_atom": 63}, "structure": {"cell": {"a": 13.991, "b": 3.818, "c": 5.153, "beta": 98.12}, "sites": [["Sc", "4i", 0.1779, 0, 0.222], ["Se", "4i", 0.4622, 0, 0.7792], ["S", "4i", 0.1944, 0, 0.729]], "relaxed_in": "r²SCAN", "before_relaxation": {"source": "a calculated one from the Alexandria database", "space_group": "C2/m", "cell": {"a": 14.049, "b": 3.824, "c": 5.156, "beta": 97.98}, "sites": [["Sc", "4i", 0.1781, 0, 0.2232], ["Se", "4i", 0.4631, 0, 0.7752], ["S", "4i", 0.1945, 0, 0.7296]]}}, "notes_on_the_results": {"notes": ["With a gap as narrow as this crystal's, r²SCAN can put the wrong valley lowest, as it does in Ge.", "Through its 2 Se and 4 S, Sc shares edges with 6 Sc, and corners with 2 Sc (Sc–S–Sc 170°).", "No moments survive from a start with parallel spins.", "The band gap is indirect, from the zone-boundary point k = (1, 0, 0) to a point near k = (0, 0.32, 0). The least direct gap lies at the zone-boundary point k = (1, 0, 0). Here k is in the reciprocal axes of the conventional cell.", "In r²SCAN, a gap as narrow as this crystal's is often half the real one, or less."]}, "run_times": {"relaxation_and_ground_state": ["The learned potential PET-MAD, first guess at the structure, which DFT may not use (6 atoms): 14 s on 4 vCPUs (AMD EPYC).", "r²SCAN single point, 2 runs (6 atoms): 11 s (72 k-points, spin-polarised) and 14 s (288 k-points) on 4 vCPUs (AMD EPYC).", "r²SCAN relaxation (6 atoms, 162 k-points, 7 steps): 25 s on 4 vCPUs (AMD EPYC).", "r²SCAN single point with band energies (6 atoms, 196 k-points, bands at 255 k-points): 9 s on 16 vCPUs (Intel Xeon).", "r²SCAN single point with band energies (6 atoms, 196 k-points, bands at 25 k-points): 14 s on 4 vCPUs (Intel Xeon).", "Together these used 7.6 vCPU-minutes."]}}